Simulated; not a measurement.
{"formula": "Be2SnGeP4", "space_group": "I-4", "property": "second-order optical susceptibility", "method": {"name": "r²SCAN perturbation theory to third order, for the electrons at low frequency with the ions held", "program": "The DFT code, with our own scripts for the figures over directions", "known_error": "In our tests on CdTe, ZnGeP₂, GaAs and ZnO, whose gaps in r²SCAN are under 1.5 eV, the largest entries were 1.2, 1.2, 1.35 and 3.2 times those measured with infrared light (ZnO's by Zu et al., arXiv:2304.14532), and a smaller entry was far rougher."}, "notes": ["The response has local fields but no excitons, and keeps r²SCAN's own gap, which is about 1.2 eV on its k-mesh, though a mesh can miss the band edges.", "d is half of χ⁽²⁾, in Voigt's notation with x, y and z along a, b and c. Symmetry, and Kleinman's at low frequency, gives the entries that aren't listed, and all change sign in the inverted crystal.", "A powder's d is Kurtz and Perry's root mean square over orientations, which ignores phase matching. The largest d is a size, without its sign.", "The values leave out spin–orbit coupling.", "The remaining notes are on the crystal's structure and ground state.", "The gap in r²SCAN is typically 20 to 30% too narrow, by our tests."], "values": {"powder_d_pm_per_V": 26.9, "largest_d_with_pump_and_harmonic_polarised_alike_pm_per_V": 36.8, "light_polarised_for_that_d": "at θ = 55° from z and φ = −40° from x", "d_pm_per_V": {"d14": 31.4, "d31": -5.47}, "refractive_indices_for_light_polarised": {"across c": 3.138, "along c": 3.088}, "miller_ratio_pm_per_V": 0.04}, "structure": {"cell": {"a": 5.298, "c": 10.646}, "sites": [["Be", "2a", 0, 0, 0], ["Be", "2c", 0, 0.5, 0.25], ["Sn", "2b", 0, 0, 0.5], ["Ge", "2d", 0, 0.5, 0.75], ["P", "8g", 0.2121, 0.235, 0.1302]], "relaxed_in": "r²SCAN", "starting_structure": "a calculated one from the Open Quantum Materials Database"}, "ground_state": {"method": "r²SCAN", "program": "dft", "energy_above_hull_meV_per_atom": 15, "magnetic_order": "none"}, "notes_on_the_results": {"notes": ["Miller's ratio is the powder's d over the cube of the mean linear susceptibility. The run bounds its own numerical error at 0.01 pm/V in an entry of d."]}, "run_times": {"this_property": ["r²SCAN DFPT Raman tensors and χ⁽²⁾ with their ground state (8 atoms, 5×5×5 k-mesh, 10×10×10 k-mesh for the density and further k-points of its own for the field's response): 3.0 min on 16 vCPUs (AMD EPYC)."]}}